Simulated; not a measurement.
{"formula": "Cs2AmBr5", "space_group": "Pnma", "property": "magnetic ground state among collinear orders", "method": {"name": "r²SCAN+rVV10", "program": "dft", "known_error": "On compounds of Ce, Yb and the actinides in our tests, it told rightly whether a magnet has a net moment or is an antiferromagnet in 29 of 41, and gave moments to 30 of 43 that have no magnetic order."}, "notes": ["The moments are spins alone, and a site's is that within a sphere whose radius is about 0.4 of its atom's shortest bond.", "A label such as Br2 counts that element's sites, in the structure's order.", "The values with spin–orbit coupling rest on a further run, with no atom moved and the spins started along c. All the others leave it out.", "Nearly all the compounds of Am from which the hull is built are copies of like elements' compounds, so a missing competing phase is likelier than usual.", "A partly filled 5f shell has several states in r²SCAN, and a calculation can end in one that is up to 0.1 eV per atom above the lowest, with another gap and another ranking of the magnetic orders. In our tests against measurement, r²SCAN bound trivalent americium too weakly, by about 0.8 eV for each Am atom, and tetravalent by 0.4. So it can make americium divalent where it really isn't.", "The moments on americium are the spins alone, without the orbital moment. In trivalent americium, the usual kind, the orbital moment cancels the spin, so americium may really have no moment.", "r²SCAN puts the filled 5f levels of americium too high and the empty ones too low, so the real gap may be much wider than r²SCAN's, as it was by 1.5 to 2 eV in our tests of three dioxides."], "caution": "Some of these results are doubtful; see the notes after them.", "values": {"magnetic_order": "ferromagnetic", "kind_of_order_is_decided_in_this_method": false, "net_moment_μB_per_formula_unit": 6.0, "magnetisation_T": 0.22, "site_moments_μB": {"Am": 5.82, "Br2": -0.03, "Br3": -0.04}, "with_spin_orbit": {"sizes_of_spin_moments_μB": {"Am": 5.62}, "net_spin_moment_μB_per_formula_unit": 5.85}, "without_it_on_the_same_k_points": {"sizes_of_spin_moments_μB": {"Am": 5.82}, "net_spin_moment_μB_per_formula_unit": 6.0}, "list_of_orders": [{"order": "parallel spins", "energy_meV_per_magnetic_atom": 0}, {"order": "spins opposed in none of the Am–Am pairs at 5.88 Å, none at 7.54 Å and all at 7.67 Å", "energy_meV_per_magnetic_atom": 0.1}, {"order": "spins opposed in none of the Am–Am pairs at 5.88 Å, all at 7.54 Å and half at 7.67 Å", "energy_meV_per_magnetic_atom": 0.2}, {"order": "spins opposed in half of the Am–Am pairs at 5.88 Å, half at 7.54 Å and none at 7.67 Å", "energy_meV_per_magnetic_atom": 2.1}, {"order": "spins opposed in all of the Am–Am pairs at 5.88 Å, none at 7.54 Å and half at 7.67 Å", "energy_meV_per_magnetic_atom": 4.2}]}, "structure": {"cell": {"a": 9.844, "b": 7.936, "c": 16.008}, "sites": [["Cs", "4c", 0.0394, 0.25, 0.203], ["Cs", "4c", 0.3201, 0.25, 0.9184], ["Am", "4c", 0.3075, 0.25, 0.5663], ["Br", "4a", 0, 0, 0], ["Br", "4c", 0.2084, 0.25, 0.3995], ["Br", "4c", 0.4676, 0.25, 0.7105], ["Br", "8d", 0.1441, 0.5163, 0.6202]], "relaxed_in": "r²SCAN+rVV10", "starting_structure": "a guess, made by putting other elements into another crystal's structure, with its cell estimated from like compounds, by learned potentials and a fit to DFT's volumes"}, "ground_state": {"method": "r²SCAN+rVV10", "program": "dft", "energy_above_hull_meV_per_atom": 21}, "notes_on_the_results": {"notes": ["By their coarse meshes of k-points, the list's energies can be several meV off.", "The crystal lies 21 meV per atom above another structure of this formula, one built by analogy with a form of Cs₂LaBr₅, in space group Pnma too but with its atoms arranged differently.", "The magnetic order is undecided, since the lowest states are too close to rank with confidence. One of them has opposed spins and no net moment, and the values are for another. The pairs that Br bridges at over 140° are Am–Br–Am at 5.88 Å (180°).", "This is the lowest state found from ten collinear starts. The list's distances and energies, per Am, are from rougher runs with fewer k-points, on the structure relaxed from parallel spins. With the full k-points, and relaxed only where that promised a gain, the best other state lies 0.1 meV per Am higher. In the rougher runs, an opposed order at +2.1 meV per Am has a gap in r²SCAN+rVV10 that is 0.18 eV wider than parallel spins'. The list leaves out further states, from +2.1 up.", "The ground state's band edges weren't searched for again with spin–orbit coupling, so its gap with that may be too wide."]}}